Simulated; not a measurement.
{"formula": "SbB3O6", "space_group": "C2", "property": "Pockels effect", "method": {"name": "r²SCAN perturbation theory for χ⁽²⁾, the Raman tensors, the Born charges and the vibrations at Γ, in a clamped cell at 0 K and at low optical frequency", "program": "The DFT code, with our own scripts for combining those by Veithen, Gonze and Ghosez's formula", "known_error": "In our tests on ten bulk crystals with gaps over 1.5 eV in r²SCAN, a main entry was typically 16% from the measured one and 0.6 to 1.3 times it, but three or four times off against films of AlN and GaN, and other entries were rougher."}, "notes": ["r is in Voigt's notation, with x along a, y along b and z normal to both. Symmetry gives the entries that aren't listed, and all change sign in the inverted crystal.", "Each largest value is over all polarisations of the light and directions of the field. The field's sense, which isn't given, is the one that makes r positive, and its parts' signs follow that.", "A field E changes the refractive index n by −n³rE/2.", "The electrons' and the ions' parts are given for the six largest entries only.", "The values leave out spin–orbit coupling.", "The remaining notes are on the crystal's structure and ground state.", "The gap in r²SCAN is typically 20 to 30% too narrow, by our tests."], "values": {"largest_r_pm_per_V": 6.38, "largest_n3r_pm_per_V": 38.4, "largest_n3r_over_the_permittivity_along_the_field_pm_per_V": 3.77, "of_the_largest_r": {"light_polarised": "at θ = 64° from z and φ = 129° from x", "field": "at θ = 51° from z and φ = 158° from x", "electrons_part_pm_per_V": 0.43, "ions_part_pm_per_V": 5.96, "clamped_permittivity_along_the_field": 16.3, "vibrations_that_give_most": [{"frequency_cm-1": 135, "part_pm_per_V": 3.07, "kinetic_energy": "65% on O and 25% on Sb"}, {"frequency_cm-1": 140, "part_pm_per_V": 2.04, "kinetic_energy": "60% on O and 31% on Sb"}]}, "of_the_largest_n3r_over_the_permittivity": {"light_polarised": "at θ = 60° from z and φ = 142° from x", "field": "at θ = 82° from z and φ = 110° from x", "refractive_index": 1.849, "r_pm_per_V": 3.76, "electrons_part_pm_per_V": 0.21, "ions_part_pm_per_V": 3.55, "clamped_permittivity_along_the_field": 6.3, "vibrations_that_give_most": [{"frequency_cm-1": 135, "part_pm_per_V": 0.93, "kinetic_energy": "65% on O and 25% on Sb"}, {"frequency_cm-1": 247, "part_pm_per_V": 0.68, "kinetic_energy": "60% on O, 30% on Sb and 11% on B"}]}, "r_pm_per_V": {"r61": -3.94, "r43": -2.88, "r63": 2.87, "r41": 2.39, "r12": -1.79, "r22": -1.5, "r32": -1.33, "r52": 0.65}, "electrons_parts_pm_per_V": {"r61": 0.07, "r43": -0.11, "r63": 0.47, "r41": 0.5, "r12": 0.09, "r22": 0.56}, "ions_parts_pm_per_V": {"r61": -4.01, "r43": -2.77, "r63": 2.4, "r41": 1.89, "r12": -1.89, "r22": -2.06}, "refractive_indices_for_light_polarised": {"along b": 1.718, "at θ = 39° from z and φ = 0° from x": 1.769, "at θ = 51° from z and φ = 180° from x": 1.914}}, "structure": {"cell": {"a": 7.122, "b": 5.016, "c": 6.421, "beta": 105.62}, "sites": [["Sb", "2a", 0, 0, 0], ["B", "2b", 0, 0.7339, 0.5], ["B", "4c", 0.2454, 0.5781, 0.302], ["O", "4c", 0.0932, 0.9133, 0.6876], ["O", "4c", 0.1481, 0.5671, 0.4536], ["O", "4c", 0.1984, 0.7259, 0.1166]], "relaxed_in": "r²SCAN", "starting_structure": "a calculated one, made by putting other elements into a structure from the Materials Project or the Crystallography Open Database and relaxing it with the learned potential PET-OMat"}, "ground_state": {"method": "r²SCAN", "program": "dft", "energy_above_hull_meV_per_atom": 0, "magnetic_order": "none"}, "notes_on_the_results": {"notes": ["The electrons' response keeps r²SCAN's own gap, which is about 4.7 eV on its k-mesh, though a mesh can miss the band edges. The cell is clamped, as above its acoustic resonances, so the part that a piezoelectric strain adds is left out.", "The product n³r is largest for about the same light and field as r."]}, "run_times": {"this_property": ["r²SCAN DFPT Raman tensors and χ⁽²⁾ with their ground state (10 atoms, 48 k-points, 100-point k-mesh for the density and further k-points of its own for the field's response): 26 s on 16 vCPUs (AMD EPYC).", "r²SCAN DFPT Γ-point phonons, permittivity and Born charges with their ground state (10 atoms, 96 k-points, further k-points of its own for the field's response): 33 s on 4 vCPUs (AMD EPYC 9R45).", "Together these used 9.1 vCPU-minutes."]}}